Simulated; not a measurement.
{"formula": "BaPt2O6", "space_group": "P-31m", "property": "altermagnetism and spin splitting", "method": {"name": "r²SCAN", "program": "dft", "known_error": "Its classing of a given order agreed with a second analysis for all 137 antiferromagnets in our tests, so it is as sure as the calculated order and structure."}, "notes": ["These values belong to the calculated collinear order, which may well not be the real one, and another order would have others.", "The values leave out spin–orbit coupling.", "The remaining notes are on the crystal's structure and ground state.", "Without a U, r²SCAN can turn an insulating oxide or halide with moments into a metal.", "The magnetic orders were compared without spin–orbit coupling, which is strong on Pt, and can change which is lowest.", "r²SCAN can give a metal moments that are too large, or that the real one lacks, and can choose the wrong order."], "caution": "The crystal's structure or ground state is in some doubt; see the notes after the results.", "values": {"is_altermagnet": false, "largest_spin_moment_within_a_sphere_μB": 0.31}, "structure": {"cell": {"a": 5.273, "c": 5.731}, "sites": [["Ba", "1a", 0, 0, 0], ["Pt", "2d", "1/3", "2/3", 0.5], ["O", "6k", 0.3779, 0, 0.3107]], "relaxed_in": "r²SCAN", "starting_structure": "a calculated one from the Open Quantum Materials Database"}, "ground_state": {"method": "r²SCAN", "program": "dft", "energy_above_hull_meV_per_atom": 45, "magnetic_order": "antiferromagnetic"}, "notes_on_the_results": {"notes": ["In the calculated order, spins are parallel out to 5.27 Å, and opposed in all of the Pt–Pt pairs at 5.73 Å and in none at 6.09 Å. The real crystal's pattern can be another.", "It isn't an altermagnet, since a translation takes one spin's atoms to the other's, which makes the two spins' bands the same at every k-point. None of the orders that were searched is one.", "The remaining notes are on the crystal's structure and ground state.", "The Pt ions lie on a symmetry axis and, by a rough count from the net moment, may have their d level partly filled, and no run started from a Jahn–Teller distortion that alternates from ion to ion. So r²SCAN could have missed a gap that needs such a distortion, or an order of the orbitals or charges.", "Spin–orbit coupling takes the ground state's density of states at the Fermi level from 0.08 to 0.40 per eV per atom."]}}